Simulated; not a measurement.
{"formula": "Zn3WN4", "space_group": "Pmn2_1", "property": "quasiparticle band gap", "method": {"name": "G₀W₀ from r²SCAN with the DFT code's correction for the incomplete basis and the self-energy's off-diagonal terms, without phonons or spin–orbit coupling, but for the values that name the coupling", "program": "The DFT code, with the basis correction and the off-diagonal terms from", "known_error": "In our tests on 8 compounds of Zn, G₀W₀ from r²SCAN with the basis correction and the self-energy's diagonal alone missed 4 measured band gaps by 0.3 eV on average (by 11% in the median) and by 0.6 at worst, and was too wide in 3 and too narrow in 1. It lay from 0.13 eV below to 1.20 eV above the 4 measured optical gaps, which excitons can lower, and differed from them by 18% in the median. Spin–orbit coupling was included in those tests. This record also has the off-diagonal terms, which usually narrow the gaps of Zn's oxides. With them and with spin–orbit coupling, in 3 compounds of Zn, G₀W₀ from r²SCAN missed 3 measured band gaps by 0.2 eV on average (by 9% in the median) and by 0.3 at worst, and was too wide in 2 and too narrow in 1."}, "notes": ["For the gap with spin–orbit coupling, each band edge is moved as the coupling moves it in r²SCAN.", "Excitons absorb light below this gap: by some tens of meV in a covalent semiconductor, by up to several tenths of an eV in an oxide, and by 1 to 4 eV where molecular ions or separate groups, such as NO₂⁻ or VO₄³⁻, hold them.", "Coordinates of k are in the reciprocal axes of the conventional cell."], "values": {"band_gap_eV": 3.94, "gap_type": "indirect", "valence_top_at": "zone-boundary point k = (0, 0.5, 0)", "conduction_bottom_at": "Γ", "least_direct_gap_eV": 4.16, "least_direct_gap_at": "Γ", "numerical_error_eV": 0.25, "quasiparticle_weight_at_valence_top": 0.77, "quasiparticle_weight_at_conduction_bottom": 0.81, "gap_between_the_same_states_in_r²SCAN_eV": 2.99, "gap_between_the_same_states_with_bare_exchange_eV": 11.1, "band_gap_with_spin_orbit_eV": 3.94, "least_direct_gap_with_spin_orbit_eV": 4.16}, "measured": ["Measured: band gap 4.0 eV (powder, diffuse reflectance)."], "structure": {"cell": {"a": 6.514, "b": 5.634, "c": 5.309}, "sites": [["Zn", "2a", 0, 0.1676, 0], ["Zn", "4b", 0.2487, 0.3324, 0.4993], ["W", "2a", 0, 0.83, 0.5], ["N", "2a", 0, 0.1433, 0.6163], ["N", "2a", 0, 0.8292, 0.1498], ["N", "4b", 0.2366, 0.6735, 0.6159]], "relaxed_in": "r²SCAN", "starting_structure": "a calculated one from the Materials Project"}, "ground_state": {"method": "r²SCAN", "program": "dft", "energy_above_hull_meV_per_atom": 0, "band_gap_eV": 2.99, "band_gap_with_spin_orbit_eV": 2.99, "magnetic_order": "none"}, "notes_on_the_results": {"notes": ["On 32 k-points, with the screening and the empty bands cut off at 100 eV, G₀W₀'s gap is an unconverged 3.70 eV between the two states that form the edges with the basis correction, but before the bands mix. Extrapolating the mesh, from 16 and 32 points, changes that by 0.00 eV. The DFT code's own correction for the incomplete basis, taken from two further runs on that finer mesh, one without it and one with it and with the program's own choice of bands and screening cutoff, changes it by +0.31 eV. The self-energy's off-diagonal terms, which let the bands mix, are from one more run on that mesh, and change the gap by −0.07 eV. The numerical error is about ±0.25 eV, mostly from the basis. The basis's share of that error isn't measured for this crystal, but is taken as 40% of the correction, and at least 0.25 eV. That of the mixing isn't estimated, and is left out.", "Where r²SCAN mixes Zn's filled 3d levels into the valence top, the off-diagonal terms can undo part of that and raise the top, though no second code has checked by how much.", "The weights Z, the gaps between the same states and any remark on the bands' order are for the states before they mix.", "The compact d levels of Zn converge very slowly with the basis in GW, so where they form a band edge, the gap rests on the DFT code's correction for that basis, and may be off by a few tenths of an eV. Its accuracy isn't established for Zn, where the error may be larger.", "Spin–orbit coupling changes r²SCAN's gap by under 0.02 eV.", "The quasiparticle equation is linearised, but for the off-diagonal terms' effect, which is the difference between its roots with and without them. The weights Z are from the runs without the basis correction.", "The DFT code gives the quasiparticle levels and their correction for the basis, and our own scripts extrapolate them in k-points and interpolate them onto a denser mesh of k-points."]}, "run_times": {"this_property": ["G₀W₀@r²SCAN quasiparticle energies with their ground state (16 atoms, 16 k-points, 512 bands, 100 eV screening cutoff): 56 s on 4 vCPUs (AMD EPYC).", "G₀W₀@r²SCAN quasiparticle energies with their ground state (16 atoms, 32 k-points, 512 bands, 100 eV screening cutoff): 41 s on 16 vCPUs (AMD EPYC).", "G₀W₀@r²SCAN quasiparticle energies without the basis correction, with their ground state (16 atoms, 32 k-points, 512 bands, 100 eV screening cutoff): 6.1 min on 4 vCPUs (Intel Xeon).", "G₀W₀@r²SCAN quasiparticle energies with the basis correction, with their ground state (16 atoms, 32 k-points, 358 bands, 101 eV screening cutoff): 5.2 min on 4 vCPUs (Intel Xeon).", "G₀W₀@r²SCAN quasiparticle energies with the basis correction and off-diagonal terms, with their ground state (16 atoms, 32 k-points, 358 bands, 101 eV screening cutoff): 5.7 min on 4 vCPUs (Intel Xeon).", "r²SCAN+SOC single point with band energies (16 atoms, 48 k-points, with a search for the band edges over many further k-points): 18 s on 16 vCPUs (AMD EPYC).", "Together these used 88 vCPU-minutes."]}}